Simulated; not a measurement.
{"formula": "Ag2HgGeTe2Se2", "space_group": "Fmm2", "property": "effective masses", "method": {"name": "HSE06 with spin–orbit coupling and without phonons, as the bare bands' conductivity masses, averaged over each edge's carriers at 300 K", "program": "dft"}, "notes": ["Coordinates of k are in the reciprocal axes of the conventional cell.", "The remaining notes are on the crystal's structure and ground state.", "r²SCAN+rVV10 puts Cu's and Ag's filled d levels too high, so such a compound's gap is typically 0.6 to 1.1 eV too narrow, and can close."], "caution": "Some of these results are doubtful; see the notes after them.", "structure": {"cell": {"a": 8.567, "b": 8.822, "c": 12.216}, "sites": [["Ag", "8b", 0.25, 0.25, 0], ["Hg", "4a", 0, 0, 0.2385], ["Ge", "4a", 0, 0, 0.7265], ["Te", "8c", 0, 0.2302, 0.8589], ["Se", "8d", 0.2281, 0, 0.6128]], "relaxed_in": "r²SCAN+rVV10", "starting_structure": "a calculated one from the Open Quantum Materials Database"}, "values": {"electron_mass_mₑ": null, "hole_mass_mₑ": 0.35, "hole_mass_in_the_lightest_direction_mₑ": 0.16, "hole_mass_in_the_heaviest_direction_mₑ": 1.8, "hole_density_of_states_mass_mₑ": 0.35, "effective_density_of_valence_states_at_300_K_per_cm3": 5.2e+18}, "ground_state": {"method": "r²SCAN+rVV10", "program": "dft", "energy_above_hull_meV_per_atom": 43, "magnetic_order": "none"}, "notes_on_the_results": {"notes": ["Electrons at 300 K, from the DFT code's levels in HSE06, with spin–orbit coupling. The sums are on a k-mesh of 404,352 points, which is filled where there are carriers. HSE06's levels were found at 223 distinct points, and give a gap of 0.16 eV. The electrons lie in one valley at Γ. Another minimum is 0.27 eV further from the gap, in one valley at the zone-boundary point k = (1, 0, 0).", "Over all their valleys, the conductivity mass is 0.063 mₑ along b, 0.072 along c and 0.075 along a, with a harmonic mean of 0.070. The density-of-states mass is 0.052 mₑ, and so the complexity factor is 0.6, which is that mass over the conductivity mass's harmonic mean in all three directions, both unrounded, to the power 3/2. Among the calculated states within 0.1 eV of the edge, the next band lies at least 1.97 eV higher at the same wavevector.", "By our limits, HSE06 was made self-consistent on a thinned k-mesh here. In our tests such a mesh left light masses up to 7% off where the direct gap was under 0.8 eV.", "The edge itself lies off its valley's centre, 0.04 eV nearer the gap, where the first two levels part. The distance to the next band is taken from their mean.", "The least direct gap is only 0.17 eV. Light masses often go nearly as that gap, and then share HSE06's error in it. Their mean at 300 K can be well above the mass at the edge itself.", "The electrons' figures aren't settled, and so give no value, since between the two densest k-meshes that were run, the masses differ by up to 15%, and the complexity factors by up to 7%.", "Holes at 300 K, from the DFT code's levels in HSE06, with spin–orbit coupling. The sums are on a k-mesh of 14,400 points, which is filled where there are carriers. HSE06's levels were found at 281 distinct points, and give a gap of 0.18 eV. The holes lie in one valley at Γ. Another maximum is 0.17 eV further from the gap, in one valley at the zone-boundary point k = (1, 0, 0).", "Over all their valleys, the conductivity mass is 0.16 mₑ along a, 0.56 along c and 1.81 along b, with a harmonic mean of 0.35. The density-of-states mass is 0.35 mₑ, and so the complexity factor is 1.0, which is that mass over the conductivity mass's harmonic mean in all three directions, both unrounded, to the power 3/2. Among the calculated states within 0.1 eV of the edge and the valleys within 0.2 eV, the next band lies at least 0.16 eV lower at the same wavevector.", "HSE06 can misplace one valley against another by 0.1 eV. The assured values, the least that are left with any one moved that far, though none beyond 0.2 eV is moved towards the edge, are 0.35 mₑ for the density-of-states mass and 1.0 for the complexity factor. With such a move either way, of the farther valleys too, or with none, the conductivity mass is estimated at 0.16 to 0.18 mₑ in whichever direction is then lightest, and 1.66 to 1.81 in the heaviest.", "The least direct gap is only 0.21 eV. Light masses often go nearly as that gap, and then share HSE06's error in it. Their mean at 300 K can be well above the mass at the edge itself."], "on_the_method": {"known_error": "We have no test on so narrow a gap, and in our tests on 15 crystals without moments and with gaps over 1 eV, HSE06's electron masses were typically 10% from the measured ones, while holes' are less sure."}}, "run_times": {"this_property": ["HSE06 single point with band energies, 3 runs (8 atoms, 75 k-points): from 72 s (bands at 4 k-points) to 3.5 min (bands at 5 k-points) on 16 vCPUs, summing to 7.5 min.", "HSE06 single point (8 atoms, 75 k-points): 61 s on 16 vCPUs (Intel Xeon).", "r²SCAN single point with band energies, 2 runs (8 atoms, 32 k-points, bands at 52 k-points): 23 to 24 s each on 4 vCPUs (AMD EPYC).", "HSE06+SOC single point with band energies, 68 runs (8 atoms, 32 k-points): from 3.4 min (bands at 2 k-points) to 24 min (bands at 10 k-points) on 16 vCPUs, summing to 12 h.", "Together these used 198 vCPU-hours."]}}